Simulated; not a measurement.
{"material": "amorphous SiO₂/largely crystalline HfO₂ with an oxide layer of 75% La and 25% Zr", "family": "dipole layers between amorphous silica and largely crystalline hafnia", "design": {"dopant": "La", "codopant": "Zr", "share": 25}, "added_cations_1e14_per_cm2": {"La": 5.44, "Zr": 1.81}, "method": "Learned potentials made this structure. NEP89 quenched the two films, and PET-MAD relaxed them, and then, with every mass set to 25 u, melted the middle of the stack at 5000 K, held it at 3200 K for 4.5 ps, cooled it to 1400 K in 9 ps and then to 100 K, and relaxed it. r²SCAN at 500 eV (PAW, Γ point, dipole correction) then relaxed it for up to 12 steps, towards 0.12 eV/Å. Atoms tagged 0 stayed where the potentials put them, and those tagged 2 moved as one body. The undoped stacks' and crystalline oxides' values were calculated beforehand in the DFT code, with the same PAW files. A threshold shift is the vacuum step of a blank, which is the same stack with a layer of HfO₂, less this stack's.", "check_against_measurements": "This method missed its check: for six elements, differences between mean shifts were 0.32 V off, where 0.25 was allowed and predicting no change gives 0.44. That supports a large change's direction, and not its size. The other quantities are unchecked. No measured shift was compared for Zr.", "limits": "There is no silicon channel, gate metal or fixed charge, and the layer was put at the interface by hand. The potentials have no explicit long-range electrostatics. PET-MAD's energies favour large dipoles more than r²SCAN's do, so it probably exaggerates differences between layers. The slab's free faces can set its gap. The melt's height is fixed by an assumed volume for each oxide, which the added thickness mostly repeats.", "note": "This is one small glass. Its step scatters from glass to glass by 0.6 to 1.2 V, depending on the layer, so only the mean of many is a prediction. A state's shares are as the DFT code divides it among the atoms, and another division would give other shares.", "zero_of_the_shifts": "The blank only adds HfO₂ to HfO₂, which should shift nothing, yet its vacuum step lies 0.26 ± 0.05 V from that of the stack with no layer, for an unknown cause. So the zero of these shifts is unsure by about that much, and those from the blank were mostly more negative than the measured ones.", "threshold_shift_of_all_cells_V": {"mean": -0.582, "standard_error": 0.071, "cells": 128, "mean_from_the_stack_with_no_layer": -0.317}, "r2SCAN": {"vacuum_step_hafnia_less_silica_eV": -1.706, "slab_gap_eV": 3.942, "highest_filled_state_shares": {"O": 0.94, "Si": 0.04, "Hf": 0.0, "Zr": 0.0, "La": 0.02}, "lowest_empty_state_shares": {"O": 0.44, "Si": 0.0, "Hf": 0.51, "Zr": 0.02, "La": 0.03}, "threshold_shift_V": 0.046, "largest_force_left_eV_per_angstrom": 0.078, "dopants": {"La": {"effective_coordination_number": 5.36, "oxygen_bond_angstrom": 2.432, "share_of_its_oxygens_on_Si": 0.35, "share_of_its_oxygens_on_Hf": 0.71}, "Zr": {"effective_coordination_number": 4.99, "oxygen_bond_angstrom": 2.077, "share_of_its_oxygens_on_Si": 0.27, "share_of_its_oxygens_on_Hf": 0.64}}, "Si_O_Si_bridges": 42, "oxygens_on_one_Si": 12, "O_O_bonds": 0}, "structure_from_the_learned_potentials": {"cell_angstrom": [10.5, 10.5, 30.0], "elements": "O O O O O O Si O O O O Si O Si O O O O O O Si Si O O O Si O O Si Si O O Si O O O Si Si O O O Si O Si O Si O O O O O Si Si Si O O Si Si O Si O Si O Si O O O Si O O O Si O Hf Hf O O Hf O Hf Hf O O Hf O O Hf O O O O O Hf Hf Hf O O O O O O Hf O Hf O O O Hf O Hf O Hf Hf Hf O O Hf O O O O O O Hf O O O O O O O O Hf O O O Hf Hf O O Hf Hf O O O O O Zr O O La La O La O O O Zr O La La O La O O", "tags": "011100101001001010101011100101000010110010110100011001110010010011011101122211221122222221111111222122221222111221111121211112221121122121222111111111111111111111111", "positions_angstrom": [[5.513, 0.102, 5.798], [9.411, 0.797, 10.099], [10.375, 6.169, 12.466], [6.148, 6.969, 10.631], [1.048, 9.253, 6.562], [4.401, 6.578, 8.687], [4.356, 3.338, 9.931], [0.268, 1.223, 5.757], [9.3, 2.571, 14.508], [9.171, 1.807, 7.744], [7.974, 6.078, 5.629], [8.018, 0.95, 10.999], [6.774, 4.021, 6.608], [9.333, 6.546, 8.371], [5.589, 1.14, 14.669], [2.059, 8.61, 8.876], [7.975, 0.034, 12.373], [5.366, 3.629, 8.689], [9.52, 6.757, 9.978], [2.837, 3.448, 9.249], [5.075, 7.663, 9.653], [8.251, 4.642, 6.408], [4.76, 4.145, 11.228], [6.716, 8.148, 12.862], [4.047, 5.977, 15.351], [6.03, 10.327, 8.813], [4.247, 4.987, 6.645], [6.681, 0.301, 10.216], [10.263, 1.562, 8.896], [2.373, 8.762, 10.424], [8.074, 7.434, 7.816], [4.642, 2.486, 6.39], [9.298, 1.867, 6.123], [9.106, 3.44, 5.686], [2.357, 10.303, 10.862], [2.879, 0.58, 6.298], [9.406, 2.148, 16.06], [1.226, 5.25, 12.53], [4.71, 0.629, 8.272], [7.489, 8.835, 5.702], [3.416, 1.054, 12.97], [4.408, 0.924, 6.682], [1.18, 7.955, 11.176], [3.009, 1.158, 11.433], [7.22, 0.104, 7.759], [3.891, 5.393, 13.822], [5.75, 8.758, 8.575], [9.016, 5.047, 7.797], [2.831, 7.26, 6.741], [9.229, 8.395, 12.079], [7.733, 2.432, 11.527], [1.318, 0.357, 6.678], [1.547, 7.996, 7.468], [1.569, 3.418, 10.24], [2.518, 5.988, 13.156], [1.464, 4.843, 10.981], [7.268, 7.373, 6.383], [4.265, 6.544, 7.065], [3.831, 3.799, 13.916], [5.257, 3.793, 7.076], [1.049, 0.831, 8.215], [6.446, 6.631, 12.189], [5.643, 7.14, 6.422], [7.098, 10.354, 6.147], [4.273, 1.761, 10.583], [3.912, 8.262, 10.65], [0.276, 7.023, 7.751], [8.098, 9.064, 13.025], [7.68, 5.652, 12.39], [0.238, 3.01, 9.454], [8.124, 0.929, 5.485], [10.175, 7.347, 11.342], [3.499, 2.282, 19.309], [0.394, 1.925, 24.084], [0.395, 7.18, 24.082], [5.647, 3.078, 24.506], [3.092, 1.7, 16.482], [4.941, 0.903, 16.392], [9.149, 8.33, 24.507], [9.146, 9.765, 22.978], [0.267, 0.872, 20.309], [9.299, 10.039, 20.855], [2.14, 8.328, 24.508], [7.394, 7.181, 24.087], [7.394, 0.676, 22.498], [3.894, 0.676, 22.496], [2.145, 4.514, 22.985], [5.645, 8.329, 24.515], [9.145, 5.887, 24.456], [5.875, 1.72, 20.237], [2.589, 7.025, 19.097], [2.19, 4.967, 20.893], [3.031, 5.997, 17.203], [9.879, 6.668, 16.718], [7.459, 0.35, 20.33], [5.646, 7.113, 19.916], [7.398, 3.402, 22.691], [3.895, 5.927, 22.5], [0.398, 5.918, 22.503], [10.054, 8.667, 17.133], [0.396, 3.393, 22.693], [3.894, 7.178, 24.087], [5.642, 0.638, 24.452], [2.144, 9.763, 22.977], [3.51, 9.745, 15.667], [0.395, 8.642, 22.684], [2.148, 5.885, 24.457], [5.646, 4.518, 22.981], [0.657, 4.052, 13.43], [3.981, 0.596, 20.349], [7.222, 4.496, 18.901], [5.644, 9.766, 22.983], [9.149, 4.516, 22.984], [7.332, 5.987, 20.402], [4.113, 10.089, 18.576], [9.075, 4.703, 20.822], [5.392, 3.318, 19.148], [5.6, 9.788, 20.784], [2.143, 3.075, 24.514], [1.087, 0.499, 18.554], [3.895, 3.401, 22.696], [6.091, 9.618, 16.607], [5.744, 2.603, 17.321], [3.825, 5.908, 20.333], [7.845, 7.201, 16.867], [9.144, 0.635, 24.451], [3.896, 8.649, 22.698], [0.394, 0.669, 22.499], [5.503, 4.635, 20.878], [8.76, 1.799, 19.78], [7.394, 5.928, 22.503], [8.769, 3.299, 17.065], [8.213, 9.369, 16.643], [9.145, 3.077, 24.51], [5.643, 5.887, 24.455], [9.164, 5.506, 15.209], [7.395, 1.932, 24.08], [1.888, 2.476, 17.91], [7.394, 8.65, 22.696], [2.144, 0.633, 24.449], [3.894, 1.928, 24.081], [9.238, 3.664, 19.061], [0.511, 2.074, 16.372], [10.018, 5.503, 18.31], [4.517, 7.578, 17.26], [1.806, 2.281, 11.399], [8.307, 9.078, 14.618], [8.868, 4.399, 13.601], [2.12, 10.334, 20.854], [1.434, 6.997, 16.502], [2.014, 9.253, 17.335], [5.002, 8.337, 14.972], [7.029, 3.993, 14.362], [2.021, 2.318, 14.392], [8.669, 7.302, 20.157], [0.558, 2.83, 19.516], [8.7, 0.761, 16.458], [5.575, 8.679, 18.594], [5.128, 6.223, 13.109], [6.951, 4.809, 16.405], [5.721, 2.562, 12.826], [4.279, 4.956, 18.575], [0.317, 6.631, 20.287], [2.078, 4.268, 17.132], [7.405, 9.675, 18.708]]}, "structure_after_r2SCAN": {"cell_angstrom": [10.5, 10.5, 30.0], "elements": "O O O O O O Si O O O O Si O Si O O O O O O Si Si O O O Si O O Si Si O O Si O O O Si Si O O O Si O Si O Si O O O O O Si Si Si O O Si Si O Si O Si O Si O O O Si O O O Si O Hf Hf O O Hf O Hf Hf O O Hf O O Hf O O O O O Hf Hf Hf O O O O O O Hf O Hf O O O Hf O Hf O Hf Hf Hf O O Hf O O O O O O Hf O O O O O O O O Hf O O O Hf Hf O O Hf Hf O O O O O Zr O O La La O La O O O Zr O La La O La O O", "tags": "011100101001001010101011100101000010110010110100011001110010010011011101122211221122222221111111222122221222111221111121211112221121122121222111111111111111111111111", "positions_angstrom": [[5.513, 0.102, 5.798], [9.431, 0.775, 10.085], [10.432, 6.209, 12.458], [6.197, 6.984, 10.571], [1.048, 9.253, 6.562], [4.401, 6.578, 8.687], [4.353, 3.352, 9.922], [0.268, 1.223, 5.757], [9.326, 2.536, 14.375], [9.171, 1.807, 7.744], [7.974, 6.078, 5.629], [8.045, 0.97, 10.971], [6.774, 4.021, 6.608], [9.333, 6.546, 8.371], [5.652, 1.087, 14.582], [2.059, 8.61, 8.876], [7.99, 0.062, 12.345], [5.366, 3.629, 8.689], [9.543, 6.762, 9.973], [2.837, 3.448, 9.249], [5.085, 7.666, 9.638], [8.251, 4.642, 6.408], [4.737, 4.161, 11.22], [6.792, 8.158, 12.804], [4.184, 5.984, 15.254], [6.03, 10.327, 8.813], [4.247, 4.987, 6.645], [6.688, 0.335, 10.206], [10.263, 1.562, 8.896], [2.4, 8.773, 10.41], [8.074, 7.434, 7.816], [4.642, 2.486, 6.39], [9.298, 1.867, 6.123], [9.106, 3.44, 5.686], [2.365, 10.32, 10.819], [2.879, 0.58, 6.298], [9.44, 2.16, 15.933], [1.27, 5.274, 12.487], [4.71, 0.629, 8.272], [7.489, 8.835, 5.702], [3.451, 1.034, 12.922], [4.408, 0.924, 6.682], [1.232, 7.956, 11.177], [3.027, 1.163, 11.397], [7.22, 0.104, 7.759], [3.985, 5.389, 13.726], [5.75, 8.758, 8.575], [9.016, 5.047, 7.797], [2.831, 7.26, 6.741], [9.298, 8.451, 12.021], [7.81, 2.462, 11.497], [1.318, 0.357, 6.678], [1.547, 7.996, 7.468], [1.57, 3.428, 10.233], [2.591, 5.975, 13.101], [1.467, 4.874, 10.931], [7.268, 7.373, 6.383], [4.265, 6.544, 7.065], [3.916, 3.801, 13.866], [5.257, 3.793, 7.076], [1.049, 0.831, 8.215], [6.525, 6.648, 12.116], [5.643, 7.14, 6.422], [7.098, 10.354, 6.147], [4.285, 1.77, 10.551], [3.938, 8.277, 10.642], [0.276, 7.023, 7.751], [8.16, 9.09, 12.971], [7.763, 5.678, 12.283], [0.232, 3.007, 9.465], [8.124, 0.929, 5.485], [10.221, 7.364, 11.319], [3.53, 2.394, 19.175], [0.433, 2.065, 23.909], [0.434, 7.32, 23.907], [5.686, 3.218, 24.331], [3.124, 1.705, 16.365], [4.981, 0.922, 16.305], [9.187, 8.47, 24.332], [9.184, 9.905, 22.804], [0.3, 0.975, 20.135], [9.331, 10.144, 20.7], [2.178, 8.468, 24.334], [7.433, 7.322, 23.912], [7.433, 0.816, 22.323], [3.933, 0.816, 22.321], [2.184, 4.654, 22.811], [5.684, 8.47, 24.34], [9.184, 6.028, 24.281], [5.909, 1.822, 20.081], [2.59, 7.124, 18.927], [2.23, 5.078, 20.725], [3.073, 6.043, 17.022], [9.94, 6.673, 16.514], [7.501, 0.453, 20.169], [5.674, 7.207, 19.781], [7.437, 3.542, 22.516], [3.934, 6.067, 22.326], [0.437, 6.059, 22.328], [10.113, 8.64, 17.079], [0.435, 3.533, 22.518], [3.933, 7.318, 23.912], [5.681, 0.778, 24.278], [2.182, 9.903, 22.802], [3.561, 9.774, 15.542], [0.434, 8.783, 22.509], [2.186, 6.026, 24.282], [5.685, 4.659, 22.806], [0.7, 4.059, 13.357], [4.022, 0.707, 20.183], [7.255, 4.581, 18.724], [5.683, 9.906, 22.808], [9.187, 4.656, 22.81], [7.368, 6.069, 20.223], [4.18, 10.218, 18.398], [9.104, 4.806, 20.644], [5.422, 3.409, 18.989], [5.633, 9.892, 20.617], [2.182, 3.215, 24.339], [1.129, 0.552, 18.411], [3.934, 3.541, 22.521], [6.156, 9.642, 16.506], [5.755, 2.662, 17.18], [3.861, 6.022, 20.154], [7.883, 7.211, 16.684], [9.182, 0.775, 24.276], [3.934, 8.79, 22.523], [0.433, 0.809, 22.324], [5.534, 4.738, 20.709], [8.789, 1.884, 19.608], [7.432, 6.068, 22.328], [8.779, 3.308, 16.919], [8.29, 9.376, 16.58], [9.184, 3.218, 24.336], [5.682, 6.028, 24.28], [9.187, 5.469, 15.06], [7.434, 2.072, 23.905], [1.932, 2.534, 17.76], [7.433, 8.79, 22.521], [2.182, 0.773, 24.274], [3.933, 2.068, 23.907], [9.254, 3.735, 18.884], [0.547, 2.128, 16.247], [10.09, 5.525, 18.103], [4.522, 7.662, 17.149], [1.831, 2.299, 11.398], [8.412, 9.088, 14.551], [8.9, 4.351, 13.449], [2.169, 10.438, 20.695], [1.484, 7.015, 16.284], [2.071, 9.279, 17.198], [5.073, 8.38, 14.856], [7.064, 3.969, 14.208], [2.046, 2.342, 14.295], [8.687, 7.376, 19.896], [0.589, 2.912, 19.342], [8.792, 0.755, 16.363], [5.609, 8.769, 18.465], [5.207, 6.24, 13.022], [6.973, 4.871, 16.22], [5.756, 2.501, 12.759], [4.299, 5.046, 18.42], [0.347, 6.702, 20.072], [2.164, 4.296, 16.924], [7.453, 9.739, 18.583]]}, "run_times": ["melt and quench of 2 cells with the learned potential PET-MAD, 64 runs (165 atoms): 2,070 to 5,464 s each on 4 vCPUs (AMD EPYC, Intel Xeon).", "r²SCAN relaxation, 128 runs (165 atoms): 116 to 907 s each on 16 vCPUs (AMD EPYC, Intel Xeon).", "HSE06 single point, 4 runs (165 atoms): 551 to 879 s each on 16 vCPUs (AMD EPYC, Intel Xeon)."]}